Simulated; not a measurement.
{"formula": "Ba2SnS4", "space_group": "Pna2_1", "property": "Bader charges", "method": {"name": "r²SCAN+rVV10, with Bader's analysis of the density", "program": "our DFT code", "known_error": "In our tests on over 100 crystals, our DFT code's and VASP's mean charges of an element differed by 0.01 e in the median, and by about 0.3 e at most, in perchlorates, where our DFT code's match a calculation with all the electrons."}, "notes": ["Sites are numbered by element in the order of the structure's list, and are given only where an element's atoms differ by 0.05 e or more.", "A Bader charge is not an oxidation state: in a salt it's usually smaller, and in an alloy it also counts how the atoms share the space.", "Our own script averages the atoms' charges, and gives any maximum of the density on a bond between two like atoms of a non-metal or metalloid to those atoms.", "The values leave out spin–orbit coupling.", "The remaining notes are on the crystal's structure and ground state.", "A real form can lie above another if it is made at high pressure or temperature. DFT can also misrank two forms, as r²SCAN puts rutile above anatase, and hcp Co above bcc.", "The gap in r²SCAN+rVV10 is typically 20 to 30% too narrow, by our tests."], "caution": "The crystal's structure or ground state is in some doubt; see the notes after the results.", "values": {"mean_charges_e": {"Ba": 1.53, "Sn": 1.58, "S": -1.16}, "charges_of_unlike_sites_e": {"S1": -1.13, "S2": -1.2, "S3": -1.17, "S4": -1.13, "S5": -1.12, "S6": -1.17, "S7": -1.21, "S8": -1.14}, "mean_basin_volumes_Å3": {"Ba": 27.8, "Sn": 17.5, "S": 33.7}}, "structure": {"cell": {"a": 17.811, "b": 7.398, "c": 12.62}, "sites": [["Ba", "4a", 0.0567, 0.2283, 0], ["Ba", "4a", 0.1264, 0.1959, 0.385], ["Ba", "4a", 0.1257, 0.7186, 0.7639], ["Ba", "4a", 0.1885, 0.6987, 0.1512], ["Sn", "4a", 0.0237, 0.2737, 0.6545], ["Sn", "4a", 0.2321, 0.7139, 0.4932], ["S", "4a", 0.0048, 0.0388, 0.7776], ["S", "4a", 0.0378, 0.4603, 0.2226], ["S", "4a", 0.0439, 0.7907, 0.9948], ["S", "4a", 0.1125, 0.8398, 0.5276], ["S", "4a", 0.149, 0.3557, 0.6169], ["S", "4a", 0.1985, 0.1392, 0.1515], ["S", "4a", 0.2022, 0.4828, 0.9366], ["S", "4a", 0.2482, 0.9974, 0.8571]], "relaxed_in": "r²SCAN+rVV10", "starting_structure": "a measured one from the Crystallography Open Database"}, "ground_state": {"method": "r²SCAN+rVV10", "program": "our DFT code", "energy_above_hull_meV_per_atom": 14, "magnetic_order": "none"}, "notes_on_the_results": {"notes": ["The remaining notes are on the crystal's structure and ground state.", "The crystal lies 14 meV per atom above another structure of this formula, one from the Materials Project in space group P2_1/c."]}, "run_times": {"this_property": ["Our DFT code, r²SCAN+rVV10 single point with Bader charges (56 atoms, 45 k-points): 2.0 min on 16 vCPUs (AMD EPYC)."]}}